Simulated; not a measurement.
{"material": "amorphous SiO₂/largely crystalline HfO₂ with an oxide layer of 50% Ra and 50% Zr, at 10.9×10¹⁴ cations/cm²", "family": "thinner and thicker dipole layers between amorphous silica and largely crystalline hafnia", "design": {"dopant": "Ra", "codopant": "Zr", "share": 50, "cations": 12}, "added_cations_1e14_per_cm2": {"Ra": 5.44, "Zr": 5.44}, "method": "Learned potentials made this structure. NEP89 quenched the two films, and PET-MAD relaxed them, and then, with every mass set to 25 u, melted the middle of the stack at 5000 K, held it at 3200 K for 4.5 ps, cooled it to 1400 K in 9 ps and then to 100 K, and relaxed it. r²SCAN at 500 eV (PAW, Γ point, dipole correction) then relaxed it for up to 12 steps, towards 0.12 eV/Å. Atoms tagged 0 stayed where the potentials put them, and those tagged 2 moved as one body. The undoped stacks' and crystalline oxides' values were calculated beforehand in the DFT code, with the same PAW files. A threshold shift is the vacuum step of a blank, which is the same stack with a layer of HfO₂, less this stack's. The blank's layer has as many cations as this one. What HSE06 adds to the blank is taken from a blank with eight. No cell was tested for whether bonds still join the silica to the hafnia.", "check_against_measurements": "At this dose the method failed its check. With La, Al and Y, mean shifts from the blank were 0.37 V off, where predicting no shift gives 0.29, though the three came out in the measured order. From the stack with no layer, which wasn't the check's zero, they were 0.20 V off. The measured values were interpolated or scaled from other doses, and the other elements and quantities are unchecked at this one. No measured shift was compared for Ra. No measured shift was compared for Zr.", "limits": "There is no silicon channel, gate metal or fixed charge, and the layer was put at the interface by hand. The potentials have no explicit long-range electrostatics. PET-MAD's energies favour large dipoles more than r²SCAN's do, so it probably exaggerates differences between layers. The slab's free faces can set its gap. The melt's height is fixed by an assumed volume for each oxide, which the added thickness mostly repeats.", "note": "This is one small glass. Its step scatters from glass to glass by 0.6 to 1.2 V, depending on the layer, so only the mean of many is a prediction. A state's shares are as the DFT code divides it among the atoms, and another division would give other shares.", "zero_of_the_shifts": "The blank only adds HfO₂ to HfO₂, which should shift nothing, yet its vacuum step lies 0.41 ± 0.05 V from that of the stack with no layer, for an unknown cause. So the zero of these shifts is unsure by about that much, and those from the blank were mostly more negative than the measured ones.", "threshold_shift_of_all_cells_V": {"mean": -0.946, "standard_error": 0.072, "cells": 127, "mean_from_the_stack_with_no_layer": -0.534}, "r2SCAN": {"vacuum_step_hafnia_less_silica_eV": -1.261, "slab_gap_eV": 4.072, "highest_filled_state_shares": {"Si": 0.0, "O": 0.94, "Hf": 0.05, "Ra": 0.0, "Zr": 0.0}, "lowest_empty_state_shares": {"Si": 0.02, "O": 0.51, "Hf": 0.08, "Ra": 0.25, "Zr": 0.14}, "threshold_shift_V": -1.321, "largest_force_left_eV_per_angstrom": 0.86, "dopants": {"Ra": {"effective_coordination_number": 6.76, "oxygen_bond_angstrom": 2.861, "share_of_its_oxygens_on_Si": 0.4, "share_of_its_oxygens_on_Hf": 0.47}, "Zr": {"effective_coordination_number": 4.88, "oxygen_bond_angstrom": 2.057, "share_of_its_oxygens_on_Si": 0.38, "share_of_its_oxygens_on_Hf": 0.38}}, "Si_O_Si_bridges": 42, "oxygens_on_one_Si": 12, "O_O_bonds": 0}, "structure_from_the_learned_potentials": {"cell_angstrom": [10.5, 10.5, 31.0], "elements": "Si O O O O O Si O O O O O Si Si O Si O O O Si O O O Si O Si Si Si O O Si Si O Si Si Si O O O Si Si O Si O O Si O O O O O Si O Si O O O O Si O Si O Si O O O O O O O O O O O O O O O Hf Hf O O O O O Hf Hf Hf Hf O O O O O O O Hf O Hf Hf O Hf O Hf Hf O O O O O Hf O O O O O O Hf O O O Hf O O Hf Hf O Hf O O Hf O Hf Hf O Hf O O O O O O Hf Hf Ra Ra O O O O O Zr O O O Ra O O O Zr Zr Zr O Ra O Zr Ra O O O Ra O O Zr", "tags": "110111110011111110000100100001110110001000001000001010101010001011100111111222121221212111212211212222212221112112122112121111122212212211122211111111111111111111111111111111", "positions_angstrom": [[3.209, 2.257, 11.271], [10.169, 0.5, 14.695], [5.498, 1.942, 7.681], [6.89, 9.243, 11.854], [1.159, 4.352, 14.498], [5.096, 7.279, 11.357], [2.008, 6.117, 9.196], [6.561, 3.172, 13.364], [8.62, 5.064, 6.581], [3.021, 6.167, 7.887], [1.19, 7.037, 16.11], [9.838, 4.412, 11.017], [5.733, 8.654, 10.8], [6.202, 2.994, 11.773], [2.753, 6.276, 10.632], [7.463, 2.329, 14.456], [8.256, 6.187, 11.966], [2.45, 4.68, 5.678], [6.457, 4.384, 7.91], [3.416, 8.642, 6.142], [3.221, 0.674, 7.321], [8.212, 5.717, 9.217], [1.993, 8.897, 6.938], [6.089, 3.212, 6.858], [8.81, 3.177, 14.789], [8.752, 9.887, 7.203], [2.376, 6.126, 6.372], [6.188, 8.374, 7.693], [5.011, 3.895, 5.855], [3.624, 1.692, 9.794], [0.608, 3.634, 10.326], [5.971, 0.117, 12.139], [9.232, 0.253, 5.904], [8.322, 5.14, 10.759], [8.691, 10.22, 14.724], [0.744, 7.982, 7.464], [3.233, 3.182, 7.674], [9.786, 8.64, 7.376], [1.02, 7.417, 8.996], [7.53, 5.58, 7.697], [8.826, 3.444, 6.482], [0.48, 1.343, 7.521], [0.002, 1.269, 5.961], [3.533, 9.895, 5.112], [2.838, 8.242, 12.392], [3.462, 3.5, 6.074], [7.404, 2.807, 6.011], [4.726, 8.61, 7.075], [8.807, 0.345, 8.522], [3.287, 2.171, 5.167], [4.561, 3.146, 11.716], [3.953, 1.818, 8.222], [0.419, 10.164, 17.086], [2.821, 0.724, 5.714], [1.18, 4.708, 9.23], [9.991, 2.781, 5.554], [6.538, 1.442, 11.416], [9.069, 2.975, 8.024], [3.585, 6.856, 11.914], [6.768, 6.92, 7.275], [9.789, 1.638, 8.581], [0.836, 6.633, 6.534], [0.97, 0.001, 15.598], [7.237, 9.408, 7.029], [4.758, 9.934, 11.152], [0.033, 2.151, 9.927], [3.781, 5.9, 13.164], [3.229, 7.18, 5.461], [1.272, 0.677, 5.2], [1.762, 9.307, 14.846], [7.114, 3.997, 10.919], [6.195, 8.526, 9.296], [8.927, 5.47, 22.233], [9.013, 3.738, 20.264], [8.939, 1.95, 22.244], [10.077, 5.449, 25.839], [2.02, 5.455, 25.878], [7.588, 3.707, 24.07], [8.041, 3.626, 17.016], [0.872, 0.199, 25.459], [9.443, 0.83, 19.997], [10.114, 3.698, 23.882], [2.021, 8.948, 25.878], [7.584, 5.206, 18.361], [4.822, 5.461, 25.82], [10.445, 0.45, 21.722], [3.452, 8.954, 24.344], [10.228, 3.685, 21.841], [2.523, 5.656, 20.537], [3.924, 7.084, 20.062], [4.823, 1.96, 25.822], [6.525, 7.16, 20.003], [10.114, 7.201, 23.882], [4.863, 7.206, 23.862], [0.966, 2.189, 21.537], [3.792, 1.919, 22.192], [8.705, 5.456, 24.366], [4.134, 0.069, 19.972], [8.705, 1.957, 24.366], [0.872, 7.201, 25.461], [7.59, 7.208, 24.071], [6.113, 0.209, 25.454], [4.822, 8.958, 25.818], [2.863, 8.962, 20.148], [0.874, 3.7, 25.461], [2.334, 0.201, 24.06], [4.862, 3.704, 23.866], [9.056, 7.063, 20.195], [1.438, 7.539, 20.742], [0.952, 5.276, 21.789], [6.115, 3.708, 25.453], [6.398, 3.7, 20.192], [3.712, 8.935, 22.082], [7.262, 5.458, 25.883], [3.701, 5.526, 22.255], [2.337, 3.704, 24.064], [10.077, 8.957, 25.838], [7.722, 8.808, 20.546], [6.704, 2.322, 15.874], [2.024, 1.95, 25.878], [6.789, 0.178, 20.358], [6.115, 7.208, 25.451], [6.218, 5.454, 21.951], [1.317, 5.331, 18.959], [5.148, 7.17, 21.751], [7.65, 5.361, 20.494], [9.269, 9.008, 22.002], [3.454, 1.953, 24.346], [7.265, 1.96, 25.888], [7.586, 0.21, 24.072], [4.951, 3.643, 21.72], [7.262, 8.96, 25.884], [3.453, 5.456, 24.346], [5.145, 0.267, 21.747], [2.334, 7.204, 24.059], [8.704, 8.959, 24.365], [6.286, 8.86, 22.004], [9.848, 4.762, 16.664], [3.628, 3.99, 20.158], [4.861, 0.207, 23.865], [10.082, 1.95, 25.835], [10.113, 0.197, 23.879], [10.304, 7.062, 21.752], [7.648, 2.069, 20.497], [3.888, 3.738, 14.732], [0.239, 6.472, 13.237], [8.765, 8.684, 14.3], [3.096, 8.906, 18.002], [5.216, 0.236, 13.546], [1.92, 3.289, 11.262], [6.277, 7.677, 16.926], [1.307, 5.213, 17.045], [4.242, 8.774, 14.972], [2.89, 1.125, 12.379], [3.698, 6.065, 16.849], [5.72, 10.32, 17.377], [1.894, 1.312, 15.396], [6.253, 1.998, 21.99], [8.188, 9.35, 18.655], [0.352, 2.836, 15.409], [5.725, 6.05, 17.674], [9.184, 0.562, 17.987], [8.184, 10.319, 16.265], [6.555, 7.089, 13.968], [7.794, 0.821, 13.861], [3.314, 9.869, 13.445], [9.157, 7.427, 17.322], [1.347, 10.173, 20.583], [6.413, 4.94, 16.189], [7.629, 2.019, 18.339], [2.263, 1.971, 19.204], [9.815, 2.282, 17.109], [1.962, 3.398, 16.797], [2.98, 7.935, 16.313]]}, "structure_after_r2SCAN": {"cell_angstrom": [10.5, 10.5, 31.0], "elements": "Si O O O O O Si O O O O O Si Si O Si O O O Si O O O Si O Si Si Si O O Si Si O Si Si Si O O O Si Si O Si O O Si O O O O O Si O Si O O O O Si O Si O Si O O O O O O O O O O O O O O O Hf Hf O O O O O Hf Hf Hf Hf O O O O O O O Hf O Hf Hf O Hf O Hf Hf O O O O O Hf O O O O O O Hf O O O Hf O O Hf Hf O Hf O O Hf O Hf Hf O Hf O O O O O O Hf Hf Ra Ra O O O O O Zr O O O Ra O O O Zr Zr Zr O Ra O Zr Ra O O O Ra O O Zr", "tags": "110111110011111110000100100001110110001000001000001010101010001011100111111222121221212111212211212222212221112112122112121111122212212211122211111111111111111111111111111111", "positions_angstrom": [[3.259, 2.348, 11.162], [10.205, 0.024, 14.078], [5.498, 1.942, 7.681], [7.046, 9.322, 11.774], [1.17, 5.083, 14.305], [5.155, 7.375, 11.275], [2.006, 6.107, 9.178], [6.432, 3.21, 13.118], [8.62, 5.064, 6.581], [3.021, 6.167, 7.887], [1.14, 7.556, 15.896], [9.869, 4.468, 10.959], [5.805, 8.78, 10.81], [6.193, 3.05, 11.508], [2.804, 6.256, 10.566], [7.558, 2.459, 14.052], [8.252, 6.265, 11.843], [2.45, 4.68, 5.678], [6.457, 4.384, 7.91], [3.416, 8.642, 6.142], [3.221, 0.674, 7.321], [8.276, 5.768, 9.15], [1.993, 8.897, 6.938], [6.089, 3.212, 6.858], [8.942, 3.257, 13.917], [8.752, 9.887, 7.203], [2.376, 6.126, 6.372], [6.188, 8.374, 7.693], [5.011, 3.895, 5.855], [3.569, 1.602, 9.753], [0.6, 3.658, 10.279], [6.334, 0.25, 12.292], [9.232, 0.253, 5.904], [8.376, 5.184, 10.691], [8.644, 10.189, 14.399], [0.744, 7.982, 7.464], [3.233, 3.182, 7.674], [9.786, 8.64, 7.376], [1.019, 7.416, 8.988], [7.53, 5.58, 7.697], [8.826, 3.444, 6.482], [0.48, 1.343, 7.521], [0.002, 1.269, 5.961], [3.533, 9.895, 5.112], [2.831, 8.264, 12.241], [3.462, 3.5, 6.074], [7.404, 2.807, 6.011], [4.726, 8.61, 7.075], [8.807, 0.345, 8.522], [3.287, 2.171, 5.167], [4.59, 3.324, 11.338], [3.953, 1.818, 8.222], [0.44, 10.751, 16.642], [2.821, 0.724, 5.714], [1.167, 4.711, 9.157], [9.991, 2.781, 5.554], [6.528, 1.484, 11.231], [9.069, 2.975, 8.024], [3.635, 6.915, 11.807], [6.768, 6.92, 7.275], [9.789, 1.638, 8.581], [0.836, 6.633, 6.534], [0.91, 0.436, 15.089], [7.237, 9.408, 7.029], [4.851, 10.004, 11.275], [0.015, 2.158, 9.925], [3.925, 5.904, 12.986], [3.229, 7.18, 5.461], [1.272, 0.677, 5.2], [2.136, 9.96, 14.708], [7.187, 4.031, 10.74], [6.2, 8.644, 9.273], [9.066, 5.975, 21.864], [9.115, 4.23, 19.896], [9.078, 2.454, 21.871], [10.211, 5.957, 25.452], [2.154, 5.963, 25.492], [7.722, 4.215, 23.684], [7.916, 4.01, 16.836], [1.006, 0.708, 25.072], [9.579, 1.322, 19.585], [10.248, 4.207, 23.495], [2.155, 9.457, 25.492], [7.583, 5.684, 18.07], [4.955, 5.969, 25.433], [10.578, 0.961, 21.306], [3.586, 9.462, 23.957], [10.363, 4.196, 21.447], [2.634, 6.134, 20.114], [4.061, 7.552, 19.634], [4.957, 2.468, 25.435], [6.636, 7.644, 19.699], [10.248, 7.709, 23.496], [4.997, 7.714, 23.475], [1.082, 2.7, 21.143], [3.903, 2.432, 21.803], [8.839, 5.965, 23.98], [4.288, 0.546, 19.611], [8.838, 2.465, 23.979], [1.006, 7.71, 25.074], [7.724, 7.717, 23.684], [6.247, 0.717, 25.067], [4.956, 9.466, 25.431], [2.982, 9.458, 19.756], [1.007, 4.209, 25.074], [2.468, 0.709, 23.674], [4.996, 4.212, 23.479], [9.172, 7.543, 19.834], [1.561, 8.011, 20.305], [1.092, 5.786, 21.426], [6.248, 4.216, 25.067], [6.516, 4.19, 19.868], [3.833, 9.412, 21.704], [7.396, 5.967, 25.496], [3.794, 6.033, 21.857], [2.47, 4.212, 23.677], [10.211, 9.465, 25.451], [7.854, 9.283, 20.189], [6.957, 2.554, 15.528], [2.157, 2.458, 25.491], [6.943, 0.653, 20.093], [6.248, 7.717, 25.064], [6.336, 5.95, 21.621], [1.32, 5.563, 18.653], [5.255, 7.658, 21.371], [7.764, 5.858, 20.163], [9.421, 9.507, 21.617], [3.587, 2.462, 23.96], [7.398, 2.468, 25.502], [7.72, 0.718, 23.685], [5.061, 4.146, 21.342], [7.395, 9.468, 25.497], [3.586, 5.964, 23.959], [5.279, 0.75, 21.379], [2.467, 7.712, 23.672], [8.838, 9.468, 23.978], [6.413, 9.337, 21.669], [9.726, 5.154, 16.251], [3.831, 4.546, 19.719], [4.995, 0.715, 23.478], [10.215, 2.459, 25.448], [10.246, 0.705, 23.492], [10.445, 7.56, 21.36], [7.762, 2.553, 20.172], [3.741, 3.715, 14.386], [0.105, 7.187, 13.017], [8.415, 8.621, 14.206], [3.198, 9.434, 17.675], [5.368, 0.356, 13.58], [1.932, 3.314, 11.161], [6.121, 7.896, 16.71], [1.423, 5.637, 16.709], [4.309, 8.653, 14.572], [3.094, 1.353, 12.409], [3.495, 6.462, 16.755], [5.795, 10.677, 17.168], [1.359, 1.929, 14.688], [6.362, 2.499, 21.651], [8.22, 9.821, 18.323], [0.154, 3.563, 14.983], [5.56, 6.359, 17.58], [9.244, 0.989, 17.573], [8.247, 10.648, 15.89], [6.427, 6.812, 13.862], [7.786, 0.834, 13.402], [3.577, 9.954, 13.159], [9.039, 7.778, 16.936], [1.478, 10.668, 20.193], [6.13, 5.044, 16.155], [7.587, 2.425, 18.083], [2.391, 2.495, 18.846], [9.597, 2.707, 16.608], [1.926, 3.775, 16.462], [2.971, 8.356, 16.038]]}, "run_times": ["melt and quench of 2 cells with the learned potential PET-MAD, 64 runs (174 atoms): 2,303 to 6,166 s each on 4 vCPUs (AMD EPYC, Intel Xeon).", "r²SCAN relaxation, 127 runs (174 atoms): 258 to 2,136 s each on 16 vCPUs (AMD EPYC, Intel Xeon).", "HSE06 single point, 4 runs (174 atoms): 678 to 1,135 s each on 16 vCPUs (AMD EPYC)."]}